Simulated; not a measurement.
{"film": "Co", "face": "Co(0001)", "precursor": "CoCp2", "co_reactants": ["HCOOH"], "abbreviations": {"CpH": "cyclopentadiene, C5H6", "Cp": "cyclopentadienyl, C5H5"}, "about": "A calculated cycle of thermal atomic layer deposition (ALD), in growth on one face of the film itself, so it says nothing of nucleation on another material. Its values are calculated, and use a measurement only where they say so. The precursor and the process may never have been tried, and volatility wasn't calculated. * marks an adsorbed species, (g) a gas and (s) a solid. Formulas show which atoms are joined, and no multiple bonds.", "caveat": "In rev-vdW-DF2's tests of this slab with Cl, CO and an adatom, a finer k-mesh than the energies' moved an energy of adsorption by up to 0.02 eV (1.2%), a wider cell (where the site was the same) by 0.01 eV (0.7%), and more held layers by 0.02 eV (0.9%), where the percentages are of those energies' mean size. r²SCAN+rVV10 makes the clean slab a stronger magnet than rev-vdW-DF2 does (1.80 μB an atom against 1.67), and can stand apart on it: counted from CH₄ and H₂, it puts a C atom 0.67 eV higher, against at most 0.13 on the pure metals without spin.", "series": ["Thermal ALD on Co(0001) with HCOOH, in which the metal's precursor changes", "Thermal ALD on Co(0001) from CoCp2, in which the co-reactant changes", "Thermal ALD from CoCp2 and HCOOH, in which the film or its face changes"], "conditions": "CoCp2 at 10 Pa for 2 s, then HCOOH at 100 Pa for 10 s, each followed by 5 s in vacuum.", "method": {"slab": "The slab was cut from the crystal at rev-vdW-DF2's lattice (a = 2.478, c = 4.003 Å), and is 6.0 Å thick, with its lowest 50% of atoms held. It's a magnet in rev-vdW-DF2, with up to 1.7 μB on an atom, and the learned potentials that proposed its structures take no spin.", "dft": "Plane-wave PAW DFT in our DFT code. Each adsorbed fragment and each step was calculated alone on a slab about 11 to 14 Å wide. Learned potentials proposed poses and paths, and rev-vdW-DF2 gave the structures and the adsorbates' harmonic vibrations. r²SCAN+rVV10, optB88-vdW and RPBE are single points on those. optB88-vdW is close kin to rev-vdW-DF2, so their agreement shows little. RPBE has no dispersion, and can leave a molecule unbound on those structures, which acts as a false barrier to its landing, so its kinetics means little for bulky precursors.", "network": "The steps were listed by rule: the loss of each ligand, the scissions of small fragments, chosen transfers of H and of ligands, and the ways to volatile products. A step outside that list may be faster. A metal complex or silane that any of our cycles doses is taken only in the pose in which it lands, even where a step makes it on the face. Some have a form that is lower by 0.2 to about 2 eV, so such a step can be far too slow. A larger ligand breaks down only by the one or two routes that a rough search with the learned potential PET-MAD found easiest, and takes H in one order. That choice matters: for one Ru precursor, adding other cycles' carbon fragments cut the growth 7 to 600 times, and the precursor's own deposition thousands of times.", "rates": "Harmonic transition-state theory, on the adsorbates' own modes less a saddle's lowest, with those under 50 cm⁻¹ raised to that, and ideal gases with their full entropy. There's no tunnelling, and equivalent paths count once. Diffusion and a molecule's landing in its adsorbed state are assumed to have no barrier. An atom joins or leaves a solid, with no barrier, as a bare adatom. On a flat face a lone one usually lies well above the solid, so the last ligand may leave more easily at a real step or island. A metal atom can also do so with one of the face's O, as at a kink, and in a further run with one halogen. Either can give etching, which may or may not be real. Where DFT's layers of a compound film's own elements, or of Al or Zn, gather into islands, atoms also pass straight between those and the solids, which can speed etching as well as growth, though a step's values are a lone adatom's. Other atoms first have to leave theirs.", "simulation": "Our own mean-field rate equations, with 15 sites a nm² and nothing fitted to measurements, ran from the clean face for up to 100 cycles. Residues can go on building up for thousands, so even a growth that isn't marked as still changing may later fall, or stop. By-products never return, one with a metal, Si or B but no C or H leaves no faster than its vapour pressure in that functional allows (where it isn't also a reactant, and the calculated solids and 100 Pa of O2 can make it up; RPBE's is often many powers of ten above the others', and can give false etching), and the face keeps its structure. In a cycle, residues stay on top and block the face, and a solid that their chemical potentials favour is only noted. The precursor was also run by itself, on the steps that all its cycles on this face share, and once more with its metal's carbides, nitrides, oxides and phosphides free to grow and one atomic layer of the film within reach. Any carbon of its own can also become graphite, with no barrier, in a third such run, and in no other. In those three its own O, and its N except on a nitride, are crowded as its other fragments are. No other solid has a surface of its own, so the model can miss the growth of an oxide that ends a real window. The cycles ended sooner only where they repeated exactly, or were very slow to integrate. Any others are marked as still changing if their deposit varied by over 5% plus 0.005 atoms a nm² in the last 30, unless they swing. A swing's mean can depend on the time steps. Bare foreign adatoms that are under 1e-20 a site name no solid, unless the face also holds islands of them, or bare carbon chains.", "crowding": "A fragment's binding weakens as in DFT's layers of it, or of one with the same two or more atoms other than H, and steeply beyond the densest, which a small cell can make too sharp for a large ligand. Any other, and NH3, is raised by the layer's spreading pressure times its van der Waals footprint, and if it's volatile by at most its binding. Any attraction in DFT's layers is left out, unless single atoms gather into islands. A gas with a calculated vapour pressure counts as volatile above 1e-4 Pa, a sharp switch that can itself start or stop the growth. Only this cycle's own layers lend their curves, so another cycle on this face may crowd the same fragment differently. A molecule that may lie on top of the layer takes almost no room, so one that evaporates slowly can pile up past a layer. A metal complex's saddle is raised as its reactants are, and any other by the mean of its two sides. There are no hydrogen bonds between unlike species, so NH3 and H2O are hindered too much. In 5678 of our rev-vdW-DF2 calculations of a fragment or a saddle in a layer of another, made after this rule was chosen, the mean rise was 0.52 eV, and 0.80 eV by this rule, whose mean error was 0.50 eV (77% of the rises' mean size). 40% of those layers were of O, CO, Cl or F, and 75% on pure metals. A full layer can jam, since a step's products need their whole size in it, which can give a false lack of growth. Growth can be very sensitive to those sizes: making one residue 7% smaller cut one cycle's a hundredfold, and giving fragments that differ only in H their own sizes, in place of one, moved some onsets by over 200 K, in several functionals alike. The model also assumes that H crowds only H, that bare metal atoms crowd only each other, that a co-reactant's own O, N, halogen, Si, B, Al or Zn species crowd only each other (but for O beside a halide or oxide precursor), and that all the rest crowd each other. In DFT's layers those groups do crowd each other. The assumption stands in for a real layer's defects and for reactions on top of it, so the groups' amounts can add up to more than a real face holds. One further run has a single group. Where a layer was calculated in two cells, and its lone fragment binds more strongly in the wider one than in the narrower, that gain is left out, as is any smaller repulsion."}, "checks_against_measurements": ["This model missed our pass mark against published processes (70% of each outcome right, and temperatures within 50 K, better than guessing their median and 75% in order). So did an earlier version, whose cases guided its changes. It ran at its own doses, on flat faces, and is fitted to no case, but wasn't built blind to any. Growth counted, self-limited or not, at any temperature that the paper tried, unless one foreign solid stayed favoured. The figures are rev-vdW-DF2's. Its new cases are too few for a pass. Of 6 processes that grew the metal, it grew it in 3, but all of those are just old cases with one more dose. In 6 that grew an oxide or a nitride, it grew no metal, but nothing else either. For 7 precursors, its temperatures of decomposition were a mean 219 K from the published ones (42% of the absolute temperature; +162 K with its sign), or 120 K (23%; +40 K) if their carbon can become graphite, against 85 K for guessing their median. Many of the published ones are only upper bounds, and one is disputed. On the old cases, which are no test of the changes, it grew the metal in 19 of the 24 that did (RPBE in 4, and rev-vdW-DF2 in 2 if every adsorbate crowds every other), and wrongly in 3 of the 11 that didn't. It was off by 78 K (16%; +58 K) in 18 lowest reported temperatures of growth, against 47 K for guessing, and by 267 K (50%; +255 K) in 8 of decomposition, or 126 K (24%; +37 K) with graphite, against 86 K. Temperatures outside 50 to 650 °C count as those ends, and without graphite 9 of the 15 precursors didn't decompose below 650 °C. Most of the processes that grew the metal burn the ligands of Ru, Rh or Ir, and none confirms the model's growth from a chloride, or of a silicide or an aluminide.", "The model also missed our pass mark on published processes for Co, Cu, Ni, Pt, W and four nitrides, with no silicide or aluminide among them. They were listed beforehand, but the model was then changed after runs on closely related cycles, and a few weren't calculated. In rev-vdW-DF2 it grew the metal in 13 of 15 that did (7 if every adsorbate crowds every other, and 4 in RPBE), though two of those were only a Cu precursor's own decomposition. The count stayed at 13 until more of nitrogen's steps were added, which made it 14, but that came after these results had been seen, so the gain is no test. It grew the metal in just 2 of 12 more that had been set aside as poorer tests. It grew a conducting nitride in 2 of 10 that did, and only from 450 °C. Of 28 that gave an oxide, another nitride or nothing, it wrongly grew the conductor in 11 (4 with that crowding), and nothing in 14. With O₂ or O₃ as the only co-reactant, all 12 processes of Co, Cu, Ni and W really gave oxides, but it gave the metal in 7. It was off by a mean 122 K (23% of the absolute temperature; +89 K with its sign) in 11 lowest reported temperatures of growth, most of all on the nitrides, against 79 K for guessing their median. In 11 temperatures of decomposition, many only bounds and none on Cu or Ni, it was off by 264 K (51%; +264 K), or 135 K (26%; +84 K) with graphite, against 66 K. Those figures count as 650 °C the 2 that didn't grow below that, and the 7 that didn't decompose (1 with graphite).", "Against the tabulated enthalpies of 26 whole reactions of 12 precursors (halides, carbonyls and RuO₄), for each molecule of precursor, the mean absolute error was 1.57 eV (47% of the mean size) in rev-vdW-DF2, 1.59 (47%) in r²SCAN+rVV10, 1.94 (57%) in optB88-vdW and 1.76 (52%) in RPBE. Every one was too far uphill in every method, so the methods' spread doesn't show this error. VASP repeated three of them in all but RPBE, and was a further 0.05 to 0.36 eV uphill (2% to 13% of the error). In rev-vdW-DF2, 93 differences between them of over 0.3 eV (5.1 on average) were 15% off, and 95% had the right sign. So rev-vdW-DF2 missed our pass mark (0.5 eV and 15%). For 3 that burn two precursors' ligands, the mean absolute error was 5.53 eV (8.9% of the mean size) in rev-vdW-DF2, 4.46 (7.1%) in r²SCAN+rVV10, 5.67 (9.1%) in optB88-vdW and 4.88 (7.8%) in RPBE. So rev-vdW-DF2 missed our pass mark (the same).", "Against 15 barriers of small molecules on Ru, Rh, Ir and NiAl, derived from measurements (three are those of functionals that match molecular beams, one of them RPBE), the mean absolute error was 0.41 eV (46% of the mean size) in rev-vdW-DF2, 0.50 (55%) in r²SCAN+rVV10, 0.35 (39%) in optB88-vdW and 0.16 (18%) in RPBE. On average rev-vdW-DF2 put the 7 from the gas 0.56 eV (77%) too low, the 5 splittings on the surface 0.29 eV (31%) too low and the 3 recombinations 0.28 eV (22%) too high. In rev-vdW-DF2, 29 differences between them of over 0.2 eV (0.87 on average) were 58% off, and 86% had the right sign. So rev-vdW-DF2 missed our pass mark (0.2 eV and 25%, with differences under 50% off and 85% right in sign). RPBE met it. Trends between faces are barely tested. No measured case had a halogen, a precursor or a large ligand, or was on Mo or a silicide.", "Against 9 binding energies of H, O and small molecules on Ru, Rh and Ir, derived from measurements, the mean absolute error was 0.33 eV (29% of the mean size) in rev-vdW-DF2, 0.49 (43%) in r²SCAN+rVV10, 0.33 (29%) in optB88-vdW and 0.29 (25%) in RPBE. In rev-vdW-DF2, all of them were too strong. RPBE's error is mostly that of NH₃ and two alkanes, which it binds too weakly or not at all. In rev-vdW-DF2, 7 differences between them of over 0.2 eV (0.61 on average) were 25% off, and 100% had the right sign. So rev-vdW-DF2 missed our pass mark (0.2 eV and 25%, with differences under 50% off and 85% right in sign). Trends between faces are barely tested. No measured case had a halogen, a precursor or a large ligand, or was on Mo or a compound."], "this_network": {"fragments": 69, "steps": {"with a saddle": 96, "with no saddle on their lowest proposed path": 2, "with an estimated top": 3}, "layers": 13}, "how_steps_are_given": "Each functional's list is the reaction energy and the barrier (electronic, in eV), and log10 of the rate constant per second at 200, 300 and 400 °C. All are for the bare face, and count from reactants that lie apart, so crowding changes them. A rate is the constant times each reactant's coverage, and a landing's is for one site at its dose's pressure. The bonds and the prefactor are rev-vdW-DF2's, and the prefactor goes with the electronic barrier at 300 °C. The lists of fastest steps rank only scissions, chosen transfers and desorption, and not additions or most other reverse steps, which may be faster.", "cycle": {"simulation": "rev-vdW-DF2's at 375 °C", "outcome": "self-limited growth", "its last cycle's balance for each Co atom, to two figures, without traces but with side reactions, which an endless supply of gas can make huge": "CoCp2(g) + 4.8e+06 HCOOH(g) → Co(s) + 4.8e+06 CO2(g) + 3600 CO(g) + 4.8e+06 H2(g) + 3600 H2O(g)", "route": "One closed route along that cycle's net flows, for one unit of Co. Others run beside it, so its net reaction needn't be the balance.", "net": {"reaction": "CoCp2(g) + 10 HCOOH(g) → Co(s) + 20 CO(g) + 15 H2(g)", "electronic energy, and free energy at 200, 300 and 400 °C with each gas at 1 bar, in eV": {"rev-vdW-DF2": [22.99, 3.14, -0.18, -3.51], "r²SCAN+rVV10": [25.08, 5.24, 1.92, -1.42], "optB88-vdW": [21.23, 1.39, -1.93, -5.27], "RPBE": [19.45, -0.39, -3.71, -7.05]}, "agreement": "The functionals disagree on the sign at 300 °C, where they differ by up to 5.63 eV, or 291% of its mean size.", "by_other_methods": {"about": "Enthalpy at 298 K, partly from measurement. The gases and the solid's free atoms are in each method, in Gaussians, with rev-vdW-DF2's vibrations. The atoms condense by their elements' measured enthalpies of sublimation (CRC Handbook, 2000), and a compound forms from its elements in rev-vdW-DF2. It has no spin–orbit coupling, whose lowering of a heavy atom would put deposition further downhill. No rate or simulation uses it. Against the tabulated enthalpies of 12 reductions of gaseous halides and oxides by H₂, the mean absolute error was 0.46 eV (20% of the mean size) in ωB97M-V, 0.55 (23%) in ωB97M(2) and 0.35 (15%) in CCSD(T). So ωB97M-V missed our pass mark (0.5 eV and 15%). On the 26 reactions by which the slabs' methods were checked, the mean absolute error was 0.72 eV (21% of the mean size) in ωB97M-V, 0.85 (25%) in ωB97M(2) and 0.32 (9.4%) in CCSD(T). On the 3 that burn ligands, the mean absolute error was 1.68 eV (2.7% of the mean size) in ωB97M-V, 1.68 (2.7%) in ωB97M(2) and 0.32 (2.1%) in CCSD(T) (on the 1 that gave a value). No scored case had Rh or Ir. The double hybrid ωB97M(2) can break down on Ni and Co complexes: it gives 4.0 eV for Ni(CO)4 → Ni + 4 CO, over twice CCSD(T)'s 1.9. No scored case had Co.", "enthalpy_at_25_°C_eV": {"ωB97M-V": 13.78, "ωB97M(2)": 14.72}}}, "doses": [{"dose": "CoCp2", "sum": "CoCp2(g) → Co(s) + 2 CCHCC* + 4 H2(g) + 2 C*", "steps": [{"step": "CoCp2(g) → CoCp2*", "rev-vdW-DF2": [-1.39, 0.0, 3.8, 3.7, 3.7], "r²SCAN+rVV10": [-1.31, 0.0, 3.8, 3.7, 3.7], "optB88-vdW": [-1.42, 0.0, 3.8, 3.7, 3.7], "RPBE": [-0.11, 0.0, -0.6, -0.5, -0.4]}, {"step": "CoCp2* → Co(cyclo[CCHCHCHCH])(Cp)* + H*", "rev-vdW-DF2": [-1.62, 0.27, 11.1, 11.3, 11.5], "r²SCAN+rVV10": [-1.8, 0.34, 10.3, 10.6, 10.9], "optB88-vdW": [-1.44, 0.4, 9.7, 10.2, 10.5], "RPBE": [-0.49, 0.69, 6.6, 7.6, 8.3], "bonds_at_the_saddle": "C–H 1.52 Å", "log10_prefactor": 13.7}, {"step": "Co(cyclo[CCHCHCHCH])(Cp)* → Co(Cp)* + cyclo[CCHCHCHCH]*", "rev-vdW-DF2": [0.67, 0.8, 4.9, 6.3, 7.4], "r²SCAN+rVV10": [0.78, 0.78, 5.6, 7.0, 7.9], "optB88-vdW": [0.64, 0.76, 5.3, 6.7, 7.6], "RPBE": [0.47, 0.68, 6.1, 7.4, 8.3], "bonds_at_the_saddle": "Co–C 2.89 Å", "log10_prefactor": 13.3}, {"step": "Co(Cp)* → Co* + (Cp)*", "rev-vdW-DF2": [0.11, 0.52, 7.3, 8.1, 8.6], "r²SCAN+rVV10": [0.1, 0.55, 7.0, 7.9, 8.5], "optB88-vdW": [0.24, 0.66, 5.8, 6.9, 7.6], "RPBE": [0.72, 1.23, -0.3, 1.8, 3.3], "bonds_at_the_saddle": "Co–C 2.63 Å", "log10_prefactor": 12.6}, {"step": "(Cp)* → CHCHCHCHCH*", "rev-vdW-DF2": [0.26, 0.79, 4.8, 6.2, 7.1], "r²SCAN+rVV10": [0.16, 0.94, 3.3, 4.9, 6.0], "optB88-vdW": [0.36, 0.86, 4.1, 5.6, 6.6], "RPBE": [0.47, 0.93, 3.3, 4.9, 6.1], "bonds_at_the_saddle": "C–C 2.02 Å", "log10_prefactor": 13.1}, {"step": "cyclo[CCHCHCHCH]* → CHCHCHCHC*", "rev-vdW-DF2": [-0.53, 0.38, 8.8, 9.4, 9.9], "r²SCAN+rVV10": [-0.41, 0.42, 8.3, 9.0, 9.5], "optB88-vdW": [-0.5, 0.46, 7.9, 8.7, 9.3], "RPBE": [-0.4, 0.49, 7.5, 8.4, 9.0], "bonds_at_the_saddle": "C–C 1.86 Å", "log10_prefactor": 12.7}, {"step": "CHCHCHCHCH* → CHCHCHCHC* + H*", "rev-vdW-DF2": [-0.18, 0.32, 10.5, 11.0, 11.4], "r²SCAN+rVV10": [0.11, 0.69, 6.6, 7.8, 8.6], "optB88-vdW": [-0.21, 0.32, 10.5, 11.0, 11.4], "RPBE": [-0.18, 0.37, 10.0, 10.6, 11.0], "bonds_at_the_saddle": "C–H 1.63 Å", "log10_prefactor": 13.9}, {"step": "CHCHCHCHC* → CCHCHCHC* + H*", "times": "2", "rev-vdW-DF2": [-0.33, 0.26, 11.5, 11.9, 12.1], "r²SCAN+rVV10": [-0.3, 0.42, 9.8, 10.4, 10.9], "optB88-vdW": [-0.4, 0.25, 11.6, 11.9, 12.2], "RPBE": [-0.6, 0.25, 11.6, 11.9, 12.1], "bonds_at_the_saddle": "C–H 1.60 Å", "log10_prefactor": 14.1}, {"step": "CCHCHCHC* → CCHCCHC* + H*", "times": "2", "rev-vdW-DF2": [0.49, 0.98, 3.8, 5.4, 6.5], "r²SCAN+rVV10": [0.73, 1.3, 0.4, 2.6, 4.1], "optB88-vdW": [0.69, 1.2, 1.5, 3.5, 4.8], "RPBE": [1.01, 1.53, -2.0, 0.6, 2.4], "bonds_at_the_saddle": "C–H 1.63 Å", "log10_prefactor": 14.0}, {"step": "CCHCCHC* → CCHC* + CHC*", "times": "2", "rev-vdW-DF2": [0.32, 1.21, 1.0, 3.2, 4.7], "r²SCAN+rVV10": [0.24, 1.17, 1.5, 3.6, 5.1], "optB88-vdW": [0.35, 1.25, 0.6, 2.9, 4.5], "RPBE": [0.33, 1.27, 0.4, 2.7, 4.3], "bonds_at_the_saddle": "C–C 2.08 Å", "log10_prefactor": 13.8}, {"step": "CCHC* → CHC* + C*", "times": "2", "rev-vdW-DF2": [0.11, 1.08, 2.3, 4.3, 5.6], "r²SCAN+rVV10": [0.18, 1.13, 1.8, 3.8, 5.3], "optB88-vdW": [0.13, 1.1, 2.1, 4.1, 5.5], "RPBE": [0.26, 1.2, 1.0, 3.2, 4.7], "bonds_at_the_saddle": "C–C 2.02 Å", "log10_prefactor": 13.7}, {"step": "CHC* → C2* + H*", "times": "2", "rev-vdW-DF2": [0.48, 1.22, 1.7, 3.8, 5.3], "r²SCAN+rVV10": [0.34, 1.28, 1.1, 3.3, 4.9], "optB88-vdW": [0.49, 1.25, 1.4, 3.5, 5.1], "RPBE": [0.53, 1.31, 0.8, 3.1, 4.7], "bonds_at_the_saddle": "C–H 1.69 Å", "log10_prefactor": 14.6}, {"step": "CHC* + C2* → CCHCC*", "times": "2", "rev-vdW-DF2": [-0.23, 0.95, 2.9, 4.7, 5.9], "r²SCAN+rVV10": [-0.07, 1.1, 1.3, 3.3, 4.8], "optB88-vdW": [-0.24, 0.97, 2.7, 4.5, 5.8], "RPBE": [-0.28, 0.98, 2.6, 4.4, 5.7], "bonds_at_the_saddle": "C–C 1.99 Å", "log10_prefactor": 13.0}, {"step": "2 H* → H2*, with no saddle by assumption", "times": "4", "note": "Many starts of H2* fell apart as they relaxed on the learned potential PET-MAD, so the simulation lets it split and rejoin with no saddle, beside any path that has one. DFT didn't test that.", "reaction_energy_eV": {"rev-vdW-DF2": 0.81, "r²SCAN+rVV10": 0.94, "optB88-vdW": 0.78, "RPBE": 0.78}}, {"step": "H2* → H2(g)", "times": "4", "rev-vdW-DF2": [0.29, 0.29, 11.6, 12.0, 12.3], "r²SCAN+rVV10": [0.34, 0.34, 11.0, 11.6, 11.9], "optB88-vdW": [0.22, 0.22, 12.4, 12.7, 12.9], "RPBE": [0.02, 0.02, 13.0, 13.1, 13.1], "log10_prefactor": 14.6}, {"step": "Co* → Co(s)", "reaction_energy_eV": {"rev-vdW-DF2": -1.03, "r²SCAN+rVV10": -0.95, "optB88-vdW": -0.98, "RPBE": -0.94}}]}, {"dose": "HCOOH", "sum": "10 HCOOH(g) + 2 CCHCC* + 2 C* → 20 CO(g) + 11 H2(g)", "steps": [{"step": "HCOOH(g) → HCOOH*", "times": "10", "rev-vdW-DF2": [-0.65, 0.0, 5.1, 5.0, 5.0], "r²SCAN+rVV10": [-0.79, 0.0, 5.1, 5.0, 5.0], "optB88-vdW": [-0.69, 0.0, 5.1, 5.0, 5.0], "RPBE": [-0.04, 0.0, 1.8, 1.9, 2.0]}, {"step": "CCHCC* → CHC* + C2*", "times": "2", "rev-vdW-DF2": [0.23, 1.18, 1.1, 3.3, 4.8], "r²SCAN+rVV10": [0.07, 1.17, 1.2, 3.4, 4.9], "optB88-vdW": [0.24, 1.2, 0.9, 3.1, 4.6], "RPBE": [0.28, 1.25, 0.4, 2.7, 4.3], "bonds_at_the_saddle": "C–C 1.99 Å", "log10_prefactor": 13.7}, {"step": "HCOOH* → HCOO* + H*", "times": "10", "rev-vdW-DF2": [-0.85, 0.36, 11.1, 11.5, 11.8], "r²SCAN+rVV10": [-0.94, 0.41, 10.6, 11.1, 11.4], "optB88-vdW": [-0.87, 0.37, 11.1, 11.5, 11.8], "RPBE": [-0.61, 0.47, 10.0, 10.6, 11.0], "bonds_at_the_saddle": "O–H 1.48 Å", "log10_prefactor": 14.7}, {"step": "HCOO* → HCO* + O*", "times": "10", "rev-vdW-DF2": [0.15, 0.84, 3.9, 5.4, 6.4], "r²SCAN+rVV10": [0.22, 0.85, 3.8, 5.3, 6.3], "optB88-vdW": [0.22, 0.89, 3.4, 4.9, 6.0], "RPBE": [0.51, 1.14, 0.7, 2.7, 4.2], "bonds_at_the_saddle": "O–C 1.80 Å", "log10_prefactor": 12.7}, {"step": "HCO* → CO* + H*", "times": "20", "rev-vdW-DF2": [-1.08, 0.18, 11.8, 12.1, 12.3], "r²SCAN+rVV10": [-1.0, 0.28, 10.7, 11.2, 11.5], "optB88-vdW": [-1.05, 0.18, 11.8, 12.0, 12.3], "RPBE": [-1.19, 0.15, 12.1, 12.3, 12.5], "bonds_at_the_saddle": "C–H 1.12 Å", "log10_prefactor": 13.6}, {"step": "C2* + H* → CHC*", "times": "2", "rev-vdW-DF2": [-0.48, 0.74, 5.9, 7.3, 8.3], "r²SCAN+rVV10": [-0.34, 0.94, 3.8, 5.6, 6.8], "optB88-vdW": [-0.49, 0.76, 5.7, 7.1, 8.1], "RPBE": [-0.53, 0.78, 5.5, 7.0, 8.0], "bonds_at_the_saddle": "C–H 1.69 Å", "log10_prefactor": 13.9}, {"step": "CHC* + H* → C2H2*", "times": "4", "rev-vdW-DF2": [-0.25, 0.68, 6.4, 7.6, 8.5], "r²SCAN+rVV10": [-0.32, 0.85, 4.6, 6.2, 7.3], "optB88-vdW": [-0.28, 0.7, 6.2, 7.5, 8.4], "RPBE": [-0.34, 0.73, 5.9, 7.2, 8.2], "bonds_at_the_saddle": "C–H 1.68 Å", "log10_prefactor": 13.6}, {"step": "C2H2* → 2 CH*", "times": "4", "rev-vdW-DF2": [0.46, 1.21, 0.8, 3.0, 4.5], "r²SCAN+rVV10": [1.15, 1.6, -3.4, -0.5, 1.6], "optB88-vdW": [0.42, 1.21, 0.8, 3.0, 4.5], "RPBE": [0.56, 1.28, 0.0, 2.4, 4.0], "bonds_at_the_saddle": "C–C 1.89 Å", "log10_prefactor": 13.6}, {"step": "CO* → CO(g)", "times": "20", "rev-vdW-DF2": [1.79, 1.79, -2.8, 0.4, 2.6], "r²SCAN+rVV10": [1.69, 1.69, -1.8, 1.2, 3.3], "optB88-vdW": [1.71, 1.71, -2.0, 1.0, 3.2], "RPBE": [1.22, 1.22, 3.2, 5.3, 6.8], "log10_prefactor": 16.1}, {"step": "C* + H* → CH*", "times": "2", "rev-vdW-DF2": [-0.28, 0.75, 5.6, 7.0, 8.0], "r²SCAN+rVV10": [-0.4, 0.82, 4.9, 6.4, 7.5], "optB88-vdW": [-0.33, 0.76, 5.5, 7.0, 8.0], "RPBE": [-0.44, 0.75, 5.6, 7.0, 8.0], "bonds_at_the_saddle": "C–H 1.66 Å", "log10_prefactor": 13.7}, {"step": "CH* + O* → HCO*", "times": "10", "rev-vdW-DF2": [0.82, 1.47, -2.3, 0.4, 2.4], "r²SCAN+rVV10": [0.61, 1.36, -1.2, 1.3, 3.1], "optB88-vdW": [0.83, 1.5, -2.7, 0.1, 2.1], "RPBE": [0.67, 1.46, -2.2, 0.5, 2.4], "bonds_at_the_saddle": "C–O 1.78 Å", "log10_prefactor": 13.3}, {"step": "2 H* → H2*, with no saddle by assumption", "times": "11", "values": "as above"}, {"step": "H2* → H2(g)", "times": "11", "values": "as above"}]}]}, "competing_reactions": {"fastest_steps_of_each_reactant_and_ligand": {"CoCp2*": [{"step": "CoCp2* → Co(cyclo[CCHCHCHCH])(Cp)* + H*", "values": "as above"}, {"step": "CoCp2* → CoCp2(g)", "rev-vdW-DF2": [1.39, 1.39, 3.7, 6.0, 7.7], "r²SCAN+rVV10": [1.31, 1.31, 4.5, 6.7, 8.3], "optB88-vdW": [1.42, 1.42, 3.4, 5.8, 7.4], "RPBE": [0.11, 0.11, 13.0, 13.1, 13.1], "log10_prefactor": 18.3}, {"step": "CoCp2* → Co(Cp)* + (Cp)*", "rev-vdW-DF2": [-1.57, 1.0, 3.2, 4.7, 5.8], "r²SCAN+rVV10": [-1.7, 0.91, 4.0, 5.4, 6.5], "optB88-vdW": [-1.46, 1.12, 1.8, 3.6, 4.9], "RPBE": [-0.71, 1.58, -3.0, -0.4, 1.5], "bonds_at_the_saddle": "Co–C 2.00 Å", "log10_prefactor": 13.5}], "HCOOH*": [{"step": "HCOOH* → HCOO* + H*", "values": "as above"}, {"step": "HCOOH* → HCOOH(g)", "rev-vdW-DF2": [0.65, 0.65, 9.8, 10.9, 11.6], "r²SCAN+rVV10": [0.79, 0.79, 8.3, 9.6, 10.6], "optB88-vdW": [0.69, 0.69, 9.4, 10.6, 11.4], "RPBE": [0.04, 0.04, 13.0, 13.1, 13.1], "log10_prefactor": 16.6}, {"step": "HCOOH* → COOH* + H*", "rev-vdW-DF2": [-0.44, 0.35, 8.7, 9.2, 9.6], "r²SCAN+rVV10": [-0.53, 0.27, 9.5, 9.9, 10.2], "optB88-vdW": [-0.35, 0.44, 7.7, 8.4, 8.9], "RPBE": [-0.12, 0.72, 4.7, 6.0, 6.8], "bonds_at_the_saddle": "C–H 1.22 Å", "log10_prefactor": 12.3}], "(Cp)*": [{"step": "(Cp)* → CHCHCHCHCH*", "values": "as above"}, {"step": "(Cp)* → cyclo[CCHCHCHCH]* + H*", "rev-vdW-DF2": [0.62, 1.12, 3.0, 4.9, 6.2], "r²SCAN+rVV10": [0.69, 1.36, 0.4, 2.7, 4.4], "optB88-vdW": [0.66, 1.16, 2.5, 4.5, 5.8], "RPBE": [0.69, 1.21, 2.0, 4.0, 5.5], "bonds_at_the_saddle": "C–H 1.81 Å", "log10_prefactor": 14.7}]}, "the_precursor_alone": {"about": "One dose and purge of the precursor on the clean face at 400 °C, in rev-vdW-DF2's simulation.", "gases_given_off_less_taken_up_per_nm2": {"H2(g)": 6.7, "CoCp2(g)": -1.6, "C2H2(g)": 0.017}, "left_on_each_nm2": {"C*": 4.5, "CCHCC*": 3.0}, "one_of_its_routes": "CoCp2(g) → Co(s) + 2 CCHCC* + 4 H2(g) + 2 C*", "steps": [{"step": "CoCp2(g) → CoCp2*", "values": "as above"}, {"step": "CoCp2* → Co(cyclo[CCHCHCHCH])(Cp)* + H*", "values": "as above"}, {"step": "Co(cyclo[CCHCHCHCH])(Cp)* → Co(Cp)* + cyclo[CCHCHCHCH]*", "values": "as above"}, {"step": "Co(Cp)* → Co* + (Cp)*", "values": "as above"}, {"step": "(Cp)* → CHCHCHCHCH*", "values": "as above"}, {"step": "cyclo[CCHCHCHCH]* → CHCHCHCHC*", "values": "as above"}, {"step": "CHCHCHCHCH* → CHCHCHCHC* + H*", "values": "as above"}, {"step": "CHCHCHCHC* → CCHCHCHC* + H*", "times": "2", "values": "as above"}, {"step": "CCHCHCHC* → CCHCCHC* + H*", "times": "2", "values": "as above"}, {"step": "CCHCCHC* → CCHC* + CHC*", "times": "2", "values": "as above"}, {"step": "CCHC* → CHC* + C*", "times": "2", "values": "as above"}, {"step": "CHC* → C2* + H*", "times": "2", "values": "as above"}, {"step": "CHC* + C2* → CCHCC*", "times": "2", "values": "as above"}, {"step": "2 H* → H2*, with no saddle by assumption", "times": "4", "values": "as above"}, {"step": "H2* → H2(g)", "times": "4", "values": "as above"}, {"step": "Co* → Co(s)", "values": "as above"}]}, "by_thermodynamics": {"about": "Each reactant's most favourable overall reaction by itself or with the film, whatever its rate, among the calculated solids and this network's gases, by rev-vdW-DF2's free energy at 300 °C.", "CoCp2": {"reaction": "CoCp2(g) → Co(s) + 15/2 C(s) + 5/2 CH4(g)", "electronic energy, and free energy at 200, 300 and 400 °C with each gas at 1 bar, in eV": {"rev-vdW-DF2": [-4.98, -5.65, -5.78, -5.89], "r²SCAN+rVV10": [-5.1, -5.76, -5.89, -6.0], "optB88-vdW": [-5.12, -5.78, -5.91, -6.03], "RPBE": [-3.95, -4.61, -4.74, -4.86]}, "agreement": "The functionals agree on the sign at 300 °C, where they differ by up to 1.17 eV, or 21% of its mean size."}, "HCOOH": {"reaction": "HCOOH(g) → 3/4 CO2(g) + 1/4 CH4(g) + 1/2 H2O(g)", "electronic energy, and free energy at 200, 300 and 400 °C with each gas at 1 bar, in eV": {"rev-vdW-DF2": [-0.48, -0.78, -0.84, -0.9], "r²SCAN+rVV10": [-0.51, -0.81, -0.87, -0.93], "optB88-vdW": [-0.5, -0.8, -0.86, -0.92], "RPBE": [-0.62, -0.92, -0.98, -1.04]}, "agreement": "The functionals agree on the sign at 300 °C, where they differ by up to 0.14 eV, or 16% of its mean size."}}, "decomposition_in_the_gas": {"method": "Single points in Gaussian bases in our DFT code, on PBE0-D3(BJ) structures, for the single steps that a search with the learned potential OrbMol-v2 found likeliest. Saddles have transition-state theory's rates, and bonds that break without one a ceiling, from rejoining at every collision. The rates are for 10 Pa of the vapour in 100 Pa of N2, and are forward ones alone, so less is lost where the products rejoin. Surfaces, chains and routes of several steps aren't counted, and can be far faster. Against 5 measured rates of silanes' and aluminium alkyls' eliminations at high pressure, the rates were off by a mean factor of 18.1 in ωB97M-V, 19.8 in PBE0-D3(BJ) and 86.0 in r²SCAN-D4. As free-energy barriers, in ωB97M-V, 8 differences between them of over 0.2 eV (0.68 on average) were 29% off, and 100% had the right sign. So ωB97M-V missed our pass mark (tenfold, with differences under 50% off and 85% right in sign). No transition metal's rate was checked, nor the slowing at low pressure. These rates aren't in the simulation.", "CoCp2": {"fastest_at_400_°C": "CoCp2 → CoCp + Cp", "doubts": ["Some of these results are doubtful; see the notes after them."], "log10 of a ceiling on the calculated channels' forward rate per second at 200, 300 and 400 °C": {"ωB97M-V": [-18.3, -11.6, -6.9], "PBE0-D3(BJ)": [-18.1, -11.4, -6.7], "r²SCAN-D4": [-22.8, -15.3, -10.0], "ωB97M(2)": [-30.3, -21.5, -15.3], "CCSD(T)": [-26.1, -18.1, -12.4]}, "notes_on_the_results": {"doubts": ["ωB97M-V's energy of CoCp2 → CoCp + Cp is 71 kJ/mol below CCSD(T)'s 435 (both electronic), so the main value is unsure.", "The energy of CoCp2 → CoCp + Cp by ωB97M(2) lies 68 kJ/mol outside the other functionals' 361 to 404 (all electronic). Either side may be wrong."]}}, "HCOOH": {"fastest_at_400_°C": "HCOOH → H2O + CO", "log10 of the calculated channels' forward rate per second at 200, 300 and 400 °C": {"ωB97M-V": [-18.4, -13.1, -9.4], "PBE0-D3(BJ)": [-18.0, -12.8, -9.1], "r²SCAN-D4": [-16.7, -11.7, -8.2], "ωB97M(2)": [-18.3, -13.0, -9.3], "CCSD(T)": [-18.4, -13.1, -9.3]}}}}, "simulated_growth": {"about": "Simulated every 25 °C. Growth is the metal's atoms a nm² in the last cycle, and counts from 0.15. It's unlimited, as in chemical vapour deposition, if it's over 30 or if a dose of the precursor by itself still deposits over a quarter as much after 200 to 1,900 s of it, on the shared steps, which lack any traps or routes that this cycle's add. That deposit may then still be changing, by tenfold or more. What one reactant deposits otherwise is named at about that share, and etching is a net loss of the metal. Such rates assume an endless supply of gas. Self-limited growth needn't be saturated, since the cycle may clear the residues that stop a reactant by itself. A window is where growth is self-limited, the metal's share of the deposit is within 9 at.% of the film's, the precursor doesn't go on depositing with its residues, and no foreign solid is named. One is named only if it's favoured at the end of every dose (in unlimited growth, of the precursor's), among the elements and the incomplete set of compounds, nearly all binary, that were calculated. The face also has to hold over one atom a nm² of each of its foreign elements, even if only in whole ligands, so a solid may be favoured within a window too. Of several, the one that gains most for each of its atoms is named, though another may be more stable. Where the cycles swing, and no solid passes that test in all of them, one that passes it in over half of them is named. All four functionals put every checked deposition from a halide, a carbonyl or RuO4 too far uphill, by about half of its enthalpy's mean size, so a lack of growth, or etching, may be false even where they agree.", "doubt": "With no Hubbard U, rev-vdW-DF2 forms CoO from its elements with a static energy of -1.58 eV, 32% less in size than r²SCAN+rVV10's -2.33, so it may miss an oxide. The precursor's carbon has no sink in the model's main runs, so any that stays shuts the face, and limits the growth by assumption. A lack of deposition by the precursor alone, or a window's upper end, is therefore no sign that it's stable. In the other limit, if its carbon can also become graphite with no barrier, which may be too easy, the precursor alone first goes on depositing at 200 °C in rev-vdW-DF2. Only bare C atoms and chains become graphite, so any other fragments can jam the face, and delay that by over 100 K. At 325 °C in optB88-vdW the cycles don't settle, but swing, and their mean is given. Such swings need the model's uniform layer, and may not be real. Near or below the simulated amounts of C*, DFT's layers rebuild the face or react, so their saturation is unsure, and a real face may go on reacting. Whether rev-vdW-DF2 has a window rests on which adsorbates are assumed to crowd each other.", "rev-vdW-DF2": {"outcomes": {"50 to 275 °C": "no growth of Co, with solid C favoured", "300 °C": "self-limited growth, with solid C favoured", "325 to 650 °C": "self-limited growth"}, "°C": [100, 150, 200, 250, 300, 350, 400], "Co in a cycle": [0, 0, 0, 0, 0.81, 1.6, 1.6], "Co from the precursor alone, with no sink for its carbon": [0.0098, 0, 0, 0, 0, 0, 0], "Co from the precursor alone, if its residues can form solids, and its carbon graphite, with no barrier": [0.0098, 0, 0.82, 2.5, 12, 330, 4500], "C left in broken ligands by its first dose": [10, 15, 16, 16, 16, 16, 16], "at_275_°C_where_the_cycles_give_no_growth": {"left_on_each_nm2": {"O*": 4.8, "C*": 3.8, "CCHCC*": 2.9, "CHCCHC*": 0.059}, "most_limiting_step": "CH* + O* → HCO*, in the dose and purge of HCOOH. Its barrier on the bare face is 1.47 eV. Made ten times faster both ways, it raises the growth a few cycles later from 0.058 to 1.1, the most of 31 tried that pile up no residue. Over the last 20 of 200 more cycles the mean growth is 1.1 with that haste, and 0.058 without."}}, "r²SCAN+rVV10": {"outcomes": {"50 °C": "no growth of Co", "75 to 100 °C": "no growth of Co, with solid C favoured", "125 to 225 °C": "self-limited growth, with solid C favoured", "250 to 275 °C": "no growth of Co, with solid C favoured", "300 to 425 °C": "self-limited growth, with solid C favoured", "450 to 650 °C": "self-limited growth"}, "°C": [100, 150, 200, 250, 300, 350, 400], "Co in a cycle": [0.023, 0.99, 1.4, 0, 0.2, 1.7, 1.6], "Co from the precursor alone, with no sink for its carbon": [0, 0.0078, 0, 0, 0, 0, 0], "Co from the precursor alone, if its residues can form solids, and its carbon graphite, with no barrier": [0, 0.0078, 0, 0.51, 3.3, 38, 400], "still_changing_in_the_last_cycle": "225 °C", "earlier_cycles_that_did_grow_where_the_last_doesn't,_if_ten_or_more": {"250 °C": 27}, "C left in broken ligands by its first dose": [9.5, 11, 16, 16, 16, 17, 17], "at_100_°C_where_the_cycles_give_no_growth": {"left_on_each_nm2": {"CO*": 9.4, "O*": 4.7, "H*": 3.4}, "most_limiting_step": "CO* → CO(g), in the dose and purge of HCOOH. Its barrier on the bare face is 1.69 eV. Made ten times faster both ways, it raises the growth a few cycles later from 0.023 to 0.16, the most of 21 tried that pile up no residue. Over the last 20 of 200 more cycles the mean growth is 0.16 with that haste, and 0.023 without."}}, "optB88-vdW": {"outcomes": {"50 to 300 °C": "no growth of Co, with solid C favoured", "325 °C": "self-limited growth, with solid C favoured", "350 to 650 °C": "self-limited growth"}, "°C": [100, 150, 200, 250, 300, 350, 400], "Co in a cycle": [0, 0, 0, 0, 0.04, 1.6, 1.6], "Co from the precursor alone, with no sink for its carbon": [0, 0, 0, 0, 0, 0, 0], "Co from the precursor alone, if its residues can form solids, and its carbon graphite, with no barrier": [0, 0, 0, 1.4, 4.7, 63, 670], "where_the_layer_swings_from_cycle_to_cycle_so_that_the_last_ones'_mean_is_given": "325 °C", "C left in broken ligands by its first dose": [11, 16, 16, 16, 16, 16, 16], "at_300_°C_where_the_cycles_give_no_growth": {"left_on_each_nm2": {"O*": 4.8, "C*": 3.7, "CCHCC*": 3.0}, "most_limiting_step": "CH* + O* → HCO*, in the dose and purge of HCOOH. Its barrier on the bare face is 1.50 eV. Made ten times faster both ways, it raises the growth a few cycles later from 0.04 to 1.1, the most of 33 tried that pile up no residue. Over the last 20 of 200 more cycles the mean growth is 1.1 with that haste, and 0.04 without."}}, "RPBE": {"outcomes": {"50 to 650 °C": "no growth of Co"}, "°C": [100, 150, 200, 250, 300, 350, 400], "Co in a cycle": [0, 0, 0, 0, 0, 0, 0], "Co from the precursor alone, with no sink for its carbon": [0, 0, 0, 0, 0, 0, 0], "Co from the precursor alone, if its residues can form solids, and its carbon graphite, with no barrier": [0, 0, 0, 0, 0, 0, 0], "C left in broken ligands by its first dose": [0, 0, 0, 0, 0, 0, 0], "at_400_°C_where_the_cycles_give_no_growth": {"left_on_each_nm2": {"O*": 4.8}, "most_limiting_step": "CoCp2* → Co(cyclo[CCHCHCHCH])(Cp)* + H*, in the dose and purge of CoCp2. Its barrier on the bare face is 0.69 eV. Made ten times faster both ways, it raises the growth a few cycles later from 0.00017 to 0.0017, the most of 35 tried that pile up no residue. Over the last 20 of 200 more cycles the mean growth is 0.0017 with that haste, and 0.00017 without."}}, "rev-vdW-DF2, if every adsorbate crowds every other": {"50 to 350 °C": "no growth of Co, with solid C favoured", "375 to 400 °C": "self-limited growth, with solid C favoured", "425 to 650 °C": "self-limited growth"}}, "one_simulated_cycle": {"about": "Cycle 3 of rev-vdW-DF2's simulation at 375 °C, on each nm². Only the largest amounts are given.", "doses": [{"dose": "CoCp2", "gases_given_off_less_taken_up": {"H2(g)": 6.7, "CoCp2(g)": -1.6, "CO(g)": 0.098}, "left_after_its_purge": {"C*": 4.4, "O*": 4.0, "CCHCC*": 3.0}}, {"dose": "HCOOH", "gases_given_off_less_taken_up": {"HCOOH(g)": -7900000, "H2(g)": 7900000, "CO2(g)": 7900000, "CO(g)": 5800, "H2O(g)": 5800, "C2H4(g)": 0.021}, "left_after_its_purge": {"O*": 4.1}}]}, "simulated_window_up_to_400_°C": {"rev-vdW-DF2": "325 to 400 °C", "r²SCAN+rVV10": "none", "optB88-vdW": "350 to 400 °C", "RPBE": "none", "agreement": "The functionals disagree on whether there is one.", "rev-vdW-DF2, if every adsorbate crowds every other": "none", "what the precursor's own deposition leaves of each window if its carbon can also become graphite with no barrier": {"rev-vdW-DF2": "none", "optB88-vdW": "none"}, "caveat": "Within rev-vdW-DF2's window, a long dose of the precursor by itself favours solid C. It might go on decomposing on that solid, which the model can't show, so a real window may end far lower.", "solids_within_a_cycle": "At 375 °C rev-vdW-DF2 favours solid C after CoCp2, by 1.08 eV an atom. The model keeps such atoms on top, for another dose to remove, so a real film may be less pure, or that solid.", "self-limited growth, without the window's other conditions": {"rev-vdW-DF2": "300 to 400 °C", "r²SCAN+rVV10": "125 to 225 and 300 to 400 °C", "optB88-vdW": "325 to 400 °C", "RPBE": "none"}}}